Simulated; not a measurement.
{"film": "amorphous In–Ga–Zn oxide (In:Ga:Zn = 2:1:1)", "defect": "two H in an oxygen vacancy", "method": "Plane-wave PAW DFT in VASP 6.6.1, with the potentials In_d, Ga_d_GW, Zn, O and H, at 450 eV, in a periodic amorphous cell of about 72 metal atoms, made self-consistent at the one k-point (¼, ¼, ¼). Each run begins with a rough one in PBEsol, which in a charged cell gives a BRMIX warning, as it starts from neutral atoms. Every run is a single point at a structure that r²SCAN relaxed in our DFT code, in a cell that a learned potential had quenched. A defect's structure is a minimum from a search about one site. It needn't be the lowest there, nor its charge the stable one. The cell has one defect for about 100 O, and a uniform background cancels any charge. Its O are matched to the perfect film's by the least movement, which also names any vacant site, and a distance from the defect is from the nearest of that site and its H. r²SCAN and LAK are meta-GGAs, and HSE06 is a screened hybrid. A shift is a core electron's binding energy, as XPS sees it, less its element's mean in the perfect cell. An initial-state shift has no hole, and is that of the depth of r²SCAN's 1s level, for the metals too. A shift with the hole comes from the cost in total energy of taking an electron from one atom's O 1s, In 3d, Ga 2p or Zn 2p shell and out of the cell, while the valence electrons relax, without spin, and the atoms and the other core electrons are held. That cost less the 1s level's depth is set against its mean over eight O, or two atoms of that metal, drawn at random from the perfect cell, and the difference is added to the initial-state shift. A defect's cell is aligned with the perfect one on the levels of the half of the atoms that lie furthest from the defect. The atoms described are any hydroxyl's O, the nearest metal to any H on metal and, where electrons are trapped, the nearby metal or pair of metals whose spheres gain most s electrons in r²SCAN. Beside an H, those must also match the metals that hold the electrons in our DFT code. If that leaves no O or no metal, the most changed one is added, which is that within 4 Å whose 1s level the defect moves most, up or down. In, Ga and Zn count as bonded to O within 2.65, 2.35 and 2.5 Å, and to H within 2.45, 2.2 and 2.25, and H to O within 1.3.", "film's_making": "The film is modelled by 8 cubic, periodic and stoichiometric cells of 171 atoms, with no surface and no hydrogen of their own. A learned potential cooled each from a melt, at 10 K/ps from 1,900 to 700 K, at no pressure. r²SCAN relaxed the cells to zero pressure, though a cube keeps a shear stress of about 1 GPa, and aged them: it put a vacancy (neutral, and +2) or a proton at each O, or a hydride beside each metal atom, relaxed, undid that and relaxed again, and kept any form that was over 0.04 eV lower with no O–O or metal–metal bond. A wider search can still find lower ones. A sputtered or ALD film isn't made so, and its structure may differ.", "known_errors": "An initial-state shift can have the wrong sign beside a defect: in our first 450 or so defects, r²SCAN's hole added 0.4 to 1.0 eV at a hydroxyl, and took 0.3 to 1.0 eV from a metal with trapped electrons, 0.2 ± 0.1 from a hydride's metal and 0.1 ± 0.2 from an O beside a vacancy. Beside a charged defect that was alone, with no free carriers, the shifts would be roughly 0.2 eV higher for each positive charge and lower for each negative one, which can be 100% of them, and that isn't added. The few drawn atoms leave the zero of the shifts with a hole unsure by about 0.04 eV, or 8% of a shift of 0.5 eV. In five defects' cells, a cutoff of 600 eV or four k-points moved r²SCAN's shifts by at most 0.01 eV, or 2% of their mean size. Between gases, such shifts were within about 5% of those of PySCF with all electrons, though each metal had only two or three gases. No larger cell was tried, and no second code has repeated a film.", "lab_check": "Against hydroxyls' measured O 1s shifts in eight crystalline hydroxides and oxyhydroxides, r²SCAN's were 14% (0.16 eV) off on average, mostly too small, which passes our bar of 25%. LAK's and HSE06's were 12% off. In amorphous InGaZnO₄, ZnGa₂O₄ and ZnAl₂O₄, seven separations of O 1s from a metal's line, less the same in that metal's own oxide, were 92% (0.23 eV) off in r²SCAN, which misses that bar, though the sources themselves scatter by 0.1 to 0.3 eV. The shifts of metal–metal bonds in GaSe and InSe had the right sign and were 33% too small, but are too few for a test. No shift at a vacancy or a hydride was checked.", "series": "XPS shifts: pairs of H in oxygen vacancies in amorphous In–Ga–Zn oxide (In:Ga:Zn = 2:1:1)", "cell": {"name": "cell 1, site 106", "atoms_with_no_defect": "In36 Ga18 Zn18 O99", "side_Å": 13.07, "film's_density_g/cm³": 6.1}, "charge": "0", "hydrogen_is": "two H on metals", "metals_about_the_vacant_site_in_the_perfect_film": "In4", "atoms_within_4_Å_of_the_defect_or_described_below,_by_their_numbers_in_this_cell,_xyz_in_Å": "the vacant site: -0.02 2.50 -1.14; H 170: 0.00 0.00 0.00; H 171: -0.45 2.68 -0.75; In 23: 1.72 -0.25 0.40; In 29: 0.26 4.37 -1.00; In 26: -1.00 -1.52 0.89; In 5: -2.34 1.80 -0.91; O 151: -2.19 0.41 0.88; In 7: 1.29 1.89 -3.36; O 113: 0.86 -1.37 2.15; O 157: 1.73 3.90 -2.71; O 111: -1.56 0.36 -2.24; O 161: 1.88 -2.03 -0.63; O 93: 2.10 0.70 -1.84; O 97: -0.75 5.25 0.64; O 102: -2.77 3.02 -2.73; O 115: 0.38 1.65 2.57; Zn 65: -1.50 1.33 2.43; O 83: -0.81 5.28 -2.51; O 133: -2.07 -2.26 -0.78; O 104: -0.55 2.13 -4.35; O 110: -3.69 3.15 -0.12; Ga 37: -2.78 -0.96 -1.87; In 30: -1.41 4.02 -4.00; In 13: 1.95 -1.42 -2.60; O 130: 2.01 5.32 -0.39; O 86: 3.60 0.59 0.47; Ga 46: -1.65 4.73 2.14; O 159: -0.46 -3.57 1.28; O 128: -2.29 3.07 2.70; In 24: 1.09 0.04 3.78; Zn 56: -2.08 0.88 -4.08; O 160: -2.66 -2.06 2.07; O 167: 3.85 3.07 -0.62; Ga 39: 3.29 4.63 -1.66", "about_this_form": ["The film doesn't go back once this defect is undone, so its changes include a lasting rearrangement."], "atoms": [{"line": "O 1s of atom 86", "is": "the most changed O within 4 Å", "neighbours_(and_how_many_O_each_metal_has)": "In at 2.05 Å (4 O), Ga at 2.07 Å (5 O), In at 2.14 Å (5 O), In at 2.40 Å (6 O)", "from_the_defect_Å": 3.67, "in_the_perfect_film": "Ga at 1.97 Å (5 O), In at 2.03 Å (5 O), In at 2.07 Å (6 O)", "moved_from_there_Å": 0.8, "initial-state_shift_in_r²SCAN_eV": 0.77, "of_which_the_change_from_the_perfect_film_eV": 1.07, "shift_with_the_hole_eV": {"r²SCAN": 0.63, "LAK": 0.63, "HSE06": 0.67}}, {"line": "In 3d of atom 23", "is": "the nearest metal to an H on metal", "neighbours": "O at 2.05, 2.06, 2.25 and 2.47 Å; H at 1.79 Å; nearest metal In at 3.05 Å", "from_the_defect_Å": 1.79, "in_the_perfect_film": "O at 2.07, 2.15, 2.19, 2.23, 2.35 and 2.51 Å; nearest metal In at 3.12 Å", "moved_from_there_Å": 1.47, "initial-state_shift_in_r²SCAN_eV": 0.84, "of_which_the_change_from_the_perfect_film_eV": 0.57, "shift_with_the_hole_eV": {"r²SCAN": 0.64, "LAK": 0.64, "HSE06": 0.68}}, {"line": "In 3d of atom 29", "is": "the nearest metal to an H on metal", "neighbours": "O at 2.06, 2.09, 2.12 and 2.30 Å; H at 1.85 Å; nearest metal Ga at 3.11 Å", "from_the_defect_Å": 1.85, "in_the_perfect_film": "O at 2.06, 2.07, 2.10, 2.10 and 2.31 Å; nearest metal Ga at 3.11 Å", "moved_from_there_Å": 0.23, "initial-state_shift_in_r²SCAN_eV": 0.25, "of_which_the_change_from_the_perfect_film_eV": 0.39, "shift_with_the_hole_eV": {"r²SCAN": 0.11, "LAK": 0.11, "HSE06": 0.13}}], "other_atoms_within_4_Å": {"columns": "the atom (and its neighbours), its distance from the defect in Å, its initial-state shift in r²SCAN, and the change in that from the perfect film, in eV", "rows": ["In 26 (5 O and 1 H, was 6 O) 2.02 0.57 0.82", "In 5 (5 O and 1 H, was 6 O) 2.09 0.38 0.20", "O 151 (In3Zn) 2.39 0.37 0.11", "In 7 (4 O, was 5 O) 2.65 0.56 0.34", "O 113 (In3Ga, was In2Ga) 2.69 0.59 0.88", "O 157 (In3Ga) 2.74 0.26 0.03", "O 111 (InGaZn) 2.75 -0.07 0.17", "O 161 (In2Zn, was In3) 2.83 -0.07 0.27", "O 93 (In3Ga) 2.87 0.70 0.62", "O 97 (In2Ga) 2.94 0.02 0.03", "O 102 (In3) 3.07 -0.38 -0.01", "O 115 (In2Zn, was In3Zn) 3.07 -0.27 -0.10", "Zn 65 (4 O) 3.15 -0.01 -0.09", "O 83 (In2Zn) 3.16 -0.22 0.06", "O 133 (InGa2) 3.17 0.62 0.18", "O 104 (In2Zn) 3.26 -0.02 -0.05", "O 110 (In2Zn, was In2Zn2) 3.34 -0.19 -0.39", "Ga 37 (4 O) 3.49 0.03 0.07", "In 30 (5 O) 3.52 0.08 0.07", "In 13 (5 O) 3.54 0.45 0.18", "O 130 (In2Ga) 3.56 -0.16 0.04", "Ga 46 (4 O) 3.75 0.33 -0.01", "O 159 (In2GaZn) 3.82 -0.03 0.01", "O 128 (InGaZn, was InGaZn2) 3.93 0.21 -0.11", "In 24 (6 O) 3.94 -0.13 0.12", "Zn 56 (4 O) 3.94 -0.27 0.22", "O 160 (In2GaZn) 3.95 0.16 -0.35", "O 167 (InGa2Zn, was Ga2Zn) 3.95 0.06 0.67", "Ga 39 (6 O) 3.97 0.14 0.27"]}, "initial-state_shifts_in_r²SCAN_of_the_cell's_98_O": {"mean_change_from_the_perfect_film_of_the_19_within_4_Å_eV": 0.16, "greatest_eV": {"here": 1.08, "at_the_same_sites_in_the_perfect_film": 1.03}, "number_over_+0.8_eV": {"here": 1, "at_the_same_sites_in_the_perfect_film": 1}}, "mean_seconds_for_one_hole_on_16_vCPUs,_with_the_last_two_starting_from_r²SCAN's_orbitals": {"the start in PBEsol": 468, "r²SCAN": 798, "LAK": 898, "HSE06": 4026}, "run_times": ["r²SCAN ground state, with core levels and field gradients, in VASP, 2 runs (171 to 172 atoms): 657 to 848 s each on 16 vCPUs (AMD EPYC).", "single points with a core hole in r²SCAN, then LAK, then HSE06, in VASP, 3 runs (172 atoms): 5,642 to 6,750 s each on 16 vCPUs (AMD EPYC, Intel Xeon).", "LAK ground state, with core levels and field gradients, in VASP (172 atoms): 825 s on 16 vCPUs (Intel Xeon).", "HSE06 ground state, with core levels and field gradients, in VASP (172 atoms): 3,862 s on 16 vCPUs (Intel Xeon)."]}